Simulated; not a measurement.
{"formula": "CrV2O6", "space_group": "Pc", "property": "refractive index and optical absorption", "method": {"name": "r²SCAN+U by independent particles, moved to HSE06's gap, without excitons, local fields, phonons or spin–orbit coupling", "program": "dft", "known_error": "We have no test on magnets, and in our tests on 54 other crystals with direct gaps over 1.2 eV, it missed the refractive index measured below the gap by 3% on average."}, "notes": ["HSE06 can hold up moments and open a false gap in a compound that is really a metal, as many with one d electron or a mixed valence are.", "The onsets share the error of HSE06's gap. In our tests on 44 magnetic insulators of 3d metals, HSE06 missed the measured gap, mostly an edge of absorption, by 0.7 eV on average, and was usually too wide.", "Coordinates of k are in the reciprocal axes of the conventional cell.", "The remaining notes are on the crystal's structure and ground state.", "In our tests on oxides, the gap in r²SCAN with a U missed measured ones by 0.5 eV on average, and was about as often too wide as too narrow.", "r²SCAN+U can choose the wrong magnetic order, or give one to a crystal that really has none.", "With a U, an order of the d orbitals can distort a crystal far more than it really does."], "caution": "Some of these results are doubtful; see the notes after them.", "values": {"refractive_index_at_long_wavelengths": 2.79, "electronic_permittivity": 7.76, "refractive_index_at_589_nm": 3.6, "refractive_index_at_589_nm_by_polarisation": {"along b": 3.24, "at 28° from c": 3.43, "at 55° from a": 4.08}, "birefringence_at_long_wavelengths": 0.303, "birefringence_at_589_nm": 0.842, "abbe_number": null, "onset_of_direct_absorption_at_1_per_μm_eV": 2.04, "onset_above_band_gap_eV": 0.04, "onset_of_direct_absorption_at_10_per_μm_eV": 2.22, "direct_absorption_at_589_nm_per_μm": 3.8, "efficiency_of_an_ideal_solar_cell_0.5_μm_thick_by_direct_absorption_percent": 21.2}, "structure": {"cell": {"a": 4.529, "b": 4.522, "c": 9.808, "beta": 117.08}, "sites": [["Cr", "2a", 0, 0.2366, 0], ["V", "2a", 0.3284, 0.2049, 0.3316], ["V", "2a", 0.6534, 0.3012, 0.6601], ["O", "2a", 0.03, 0.047, 0.8288], ["O", "2a", 0.3158, 0.4525, 0.505], ["O", "2a", 0.3685, 0.0441, 0.1683], ["O", "2a", 0.6349, 0.4422, 0.8236], ["O", "2a", 0.6979, 0.0595, 0.5027], ["O", "2a", 0.9689, 0.449, 0.1673]], "relaxed_in": "r²SCAN+U (U = 1 eV on Cr and 1 eV on V)", "starting_structure": "a guess, made by putting other elements into another crystal's structure, and relaxing or resizing it with learned potentials"}, "ground_state": {"method": "r²SCAN+U", "program": "dft", "energy_above_hull_meV_per_atom": 30, "magnetic_order": "ferromagnetic"}, "notes_on_the_results": {"notes": ["Every transition is moved up by 1.33 eV, which makes the least direct gap 2.04 eV, as in HSE06. The band gap in HSE06 is 2.00 eV, and without phonons nothing is absorbed between the two.", "The transition across r²SCAN+U's least direct gap, at a point near k = (0.25, 0.2, −0.23), is weak: its Kane energy 2|p|²/m is 0.02 eV, as a mean over polarisations. No transition at that point up to 3.0 eV higher has a mean Kane energy of 1 eV.", "The polarisations' onsets lie close together: their spread, from where one reaches 1 per μm to where all do, is 0.02 eV.", "Up to 9 eV, the mean ε₂, smoothed by 0.1 eV, has peaks of 6.3 at 2.3 eV, 6.7 at 3.2 eV and 8.1 at 5.0 eV.", "Light of 589 nm lies above the direct gap, so the index there is the real part of a complex one, which we haven't tested and which can change fast with the wavelength. The mean index rises by 0.0129 from 656 to 486 nm, for an Abbe number of 202.7, which doesn't count, since the crystal absorbs at or near those wavelengths.", "Sunlight (AM1.5G) offers 14.6 mA/cm² above the band gap of 2.00 eV, of which a film 500 nm thick on a mirror, with no reflection at its front, absorbs 13.6. With only the radiative loss of a perfect absorber with that gap, a film's efficiency would be 21.2%. That is as uncertain as the absorption near the edge.", "The shift exceeds the gap that it corrects, so the strength of the absorption near the edge is uncertain. Where that absorption is strong, the index is uncertain too, even at long wavelengths. In a magnet one shift for all transitions is crude, and those within an ion's own shell, which colour many such crystals, are missing.", "The remaining notes are on the crystal's structure and ground state.", "The crystal's relaxation began in space group P2_1/c with 18 atoms in the primitive cell, and didn't keep that symmetry."]}, "run_times": {"this_property": ["HSE06 single point with band energies (18 atoms, 48 k-points, bands at 8 k-points, spin-polarised): 65 s on 16 vCPUs (AMD EPYC).", "r²SCAN+U single point with independent-particle optics (18 atoms, 192 k-points, 48-point k-mesh for the optics, 154 bands, k·p interpolation between the k-points, spin-polarised): 56 s on 16 vCPUs (AMD EPYC).", "r²SCAN+U single point with independent-particle optics (18 atoms, 192 k-points, 1 k-point for the optics, 53 empty bands, spin-polarised): 75 s on 16 vCPUs (AMD EPYC).", "Together these used 52 vCPU-minutes."]}}